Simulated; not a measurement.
{"material": "amorphous Si₇₀Al₃₀ oxide", "nominal_atomic_percent": {"Al": 10.53, "O": 64.91, "Si": 24.56}, "how_its_cells_were_made": "The learned potential PET-MAD-S 1.6 cooled 6 melts of about 98 atoms (starting temperature 4300 to 4500 K) at 95 to 99 K/ps, with its pressure corrected to DFT's, to 45% of their starting temperature, and then to 300 K in a few ps. VASP, in r²SCAN+rVV10 without spin, then relaxed each glass's atoms and volume at 0 K. Springs kept the hot anions from pairing. So fast a quench leaves more disorder than a real glass has, and the composition may really crystallise or unmix.", "cells": 6, "density": {"method": "The volume that VASP's r²SCAN+rVV10 gave after the learned potential's quench.", "known_error": "It was 4% from the measured density (root mean square) in 45 oxide glasses and dense films.", "g_per_cm3": 2.41}, "thermal_conductivity": {"method": "Calculated by the harmonic theory of Allen and Feldman, in r²SCAN+rVV10 without spin, by our plane-wave PAW DFT code. That relaxed each cell's atoms again at its volume, to 0.003 eV/Å, and found its force constants by perturbation theory, at 500 eV and Γ. They were interpolated to 4×4×4 wavevectors, with the long-ranged forces of the Born charges. A mode's diffusivity sums its couplings to the others by the heat flux, and we gave that sum's delta function a Gaussian's standard deviation of 1.4 to 1.6 meV, which is four spacings of the lower half of the modes. The modes have Bose–Einstein statistics, and the structure is frozen at every temperature. Anharmonicity, the long free paths of sound waves, any electrons' heat and a film's interfaces are left out.", "known_error": "It usually reads low, and it failed its check on films. For about 55 bulk oxide glasses at room temperature, it gave a median 0.8 of the measured value, and 0.65 to 1.1 for eight in ten. About a quarter of those were measured as diffusivities, which we multiplied by our own heat capacities. For 19 oxide and nitride films the median was 0.8 too, but that range was 0.5 to 1.6, and it predicted the changes between one laboratory's films no better than assuming none. In–Zn and In–Ga–Zn oxides read 0.45 to 0.75, and no oxide of Hf or Zr could be checked. Other temperatures are nearly unchecked, and the cold values can be much lower still, as Si₃N₄'s was at 100 K.", "numerical_tests": "In tests on three to fourteen oxide cells each, other k-points, a higher cutoff or HSE06 moved the value at 300 K by under 2%. Twice the atoms moved Al₂O₃'s by 2%, and SiO₂'s by −1 ± 8%. VASP's force constants, with our own sum, agreed within 3% in two cells.", "at_300_k_w_per_m_k": 0.975, "its_standard_error_over_the_cells": 0.01, "by_cell_at_300_k_w_per_m_k": {"1": 0.946, "2": 0.958, "3": 1.0, "4": 0.953, "5": 1.03, "6": 0.964}, "thermal_diffusivity_at_300_k_mm2_per_s": 0.54, "by_temperature_w_per_m_k": {"100 K": 0.466, "150 K": 0.662, "200 K": 0.8, "250 K": 0.9, "300 K": 0.975, "400 K": 1.08, "500 K": 1.14, "600 K": 1.18}}, "minimum_thermal_conductivity": {"method": "Cahill and Pohl's formula, for comparison, with the speeds of sound from Voigt's averages of VASP's r²SCAN+rVV10 elastic constants. For those a learned potential proposed how the ions follow a strain.", "known_error": "For about 75 oxides and nitrides, the value at 300 K was a median 1.0 times the measured one, and 0.7 to 1.6 for eight in ten. Such cells' Young's moduli average about a fifth under the measured ones, so the speeds are probably a tenth low.", "longitudinal_and_transverse_speeds_km_per_s": [6.11, 3.63], "at_300_k_w_per_m_k": 1.1, "at_high_temperature_w_per_m_k": 1.3}, "thermodynamics": {"method": "Our harmonic sums over the same r²SCAN+rVV10 modes of our DFT code, at constant volume.", "known_error": "They weren't checked against measurements. They leave out anharmonicity, expansion, the glass transition and the configurational entropy.", "heat_capacity_j_per_g_k": {"100 K": 0.263, "150 K": 0.419, "200 K": 0.55, "250 K": 0.659, "300 K": 0.751, "400 K": 0.889, "500 K": 0.982, "600 K": 1.04}, "vibrational_entropy_at_300_k_j_per_k_and_mole_of_atoms": 14.2, "zero_point_energy_mev_per_atom": 101.0}, "vibrations": {"method": "Our sums over the same harmonic r²SCAN+rVV10 modes and Allen–Feldman diffusivities of our DFT code, with the cells pooled. A participation ratio is 1 where all atoms share a mode's energy equally.", "known_error": "They weren't checked against measurements. In four cells of various glasses, VASP's wavenumbers agreed within about 5 cm⁻¹ (root mean square). So small a cell describes the lowest band poorly, and overstates a localised mode's participation ratio.", "columns": ["per cent of the modes", "their mean diffusivity in mm²/s", "per cent of the conductivity at 300 K", "their mean participation ratio at Γ", "per cent of the infrared intensity at Γ, by the Born charges of every cell"], "by_wavenumber_per_cm": {"0 to 100": [5.5, 0.924, 15.3, 0.48, 0.1], "100 to 200": [11.8, 0.786, 27.1, 0.51, 0.6], "200 to 300": [12.9, 0.65, 22.7, 0.48, 2.0], "300 to 400": [13.4, 0.467, 15.3, 0.47, 5.5], "400 to 500": [10.9, 0.333, 7.7, 0.45, 9.8], "500 to 600": [6.7, 0.307, 3.6, 0.37, 4.5], "600 to 700": [5.8, 0.363, 3.1, 0.34, 5.0], "700 to 800": [8.0, 0.298, 2.7, 0.31, 8.2], "800 to 900": [5.7, 0.178, 1.0, 0.21, 8.9], "900 to 1000": [2.4, 0.049, 0.1, 0.07, 6.4], "1000 to 1100": [8.3, 0.154, 0.6, 0.16, 32.6], "1100 to 1200": [6.7, 0.266, 0.7, 0.2, 13.3], "1200 to 1300": [1.9, 0.245, 0.1, 0.08, 3.1]}}, "dielectric_response": {"method": "Perturbation theory in r²SCAN+rVV10 by our DFT code, on a shifted 2×2×2 mesh, with the ions' part from the harmonic modes at Γ. One soft mode can dominate that part in a cell, so these are medians over every cell.", "known_error": "These weren't themselves checked against measurements. In 356 oxide cells both constants were a median 2% above those of a method in VASP, whose static constant erred by about 25% against measured oxides. That one was 1.6 to 1.8 times too high for five of nine films with much La or Zr, and only 0.4 to 0.6 of the four highest measured constants, those of Nb₂O₅, SrTa₂O₆, LaLuO₃ and a bismuth borate.", "electronic_dielectric_constant": 2.29, "static_dielectric_constant": 4.71, "mean_born_charges_e": {"Al": 2.65, "O": -1.63, "Si": 3.18}}, "run_times": ["r²SCAN+rVV10 relaxation, perturbation theory with a field and Allen–Feldman sums in our DFT code, 6 runs (97 to 102 atoms): 357 to 507 s each on 16 vCPUs (AMD EPYC)."]}